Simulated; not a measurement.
{"material": "amorphous Ba₂Lu₂O₅ on GaN", "family": "amorphous insulators on GaN and silicon carbide", "design": {"channel": "GaN", "host": "Lu", "guest": "Ba", "share": 0.5, "nitrogen": 0}, "what": "one cell of amorphous Ba₂Lu₂O₅", "formula": "Ba20Lu20O50", "method": "Quenched from the melt with the learned potential PET-MAD, which also gave the vibrations, and relaxed with its cell in r²SCAN (our DFT code). The gap with vibrations is from one snapshot, so its difference from the gap at rest is noisy. A gap is at Γ. It passes over one filled level for every 20 anions, and up to as many empty ones that are spread over fewer than ten atoms. The optical permittivity is from r²SCAN in VASP.", "check_against_measurements": {"summary": "Barriers for holes were compared with 18 photoemission values from three groups, mostly of simple oxides on GaN. A change of insulator within one group's values was 0.63 eV off, against 1.03 eV for predicting no change, but among the metal oxides alone it was hardly better than predicting no change. Barriers for electrons failed the same check (1.6 eV off, no better than no change), and oxynitrides, the interface's own dipole and the other properties are unchecked.", "properties": {"barrier for holes": {"bar": "missed, with an error in a change of 0.63 eV, where 0.5 was allowed and predicting no change gives 1.03", "least_change_taken_as_resolved": "0.65 eV"}}, "failed": {"barrier for electrons": "an error in a change of 1.63 eV, against a bar of 0.50 and 1.60 for predicting no change"}}, "known_limit": "Against 12 measured cases on GaN and SiC, ten of this method's conduction edges were within about 0.8 eV, as often high as low. MgO's was about 3 eV too low, and that of an oxide of Al and Ti 1.5 eV too high. So a change in the barrier for electrons between insulators was no better than predicting none.", "caveats": ["By our own rule, a cell is partly crystallised if its cations' strongest Bragg peak is over half a perfect crystal's. Glassy ones have 0.15 to 0.4 of it, and some lie between.", "The hybrid's gaps of these glasses can miss those of real films by about 2 eV either way. Silica's is 9.9 eV against a measured 8.9 (Afanas'ev and Stesmans, 2000), and MgO's barriers on GaN are 2.3 eV for holes and 0.1 for electrons, against a measured 1.2 and 2.8 (Supardan and colleagues, 2019)."], "quench_ps": 13.8, "partly_crystallised": false, "density_g_cm3": 6.708, "optical_permittivity_zz": 3.452, "gap_ev": {"r2scan": 3.0, "hse06": 3.981, "dielectric_dependent_pbe0": 5.042, "dielectric_dependent_pbe0_with_vibrations": 4.825}, "cations": {"Ba": {"anions_around": 5.3, "median_bond_angstrom": 2.692}, "Lu": {"anions_around": 5.05, "median_bond_angstrom": 2.176}}, "largest_force_left_ev_angstrom": 0.031, "structure_from_learned_potential": {"lattice_angstrom": [[11.989, 0.0, 0.0], [0.0, 11.989, 0.0], [0.0, 0.0, 11.989]], "sites_fractional": [["Ba", 0.532, 0.9837, 0.5298], ["Ba", 0.7841, 0.5035, 0.6797], ["O", 0.2639, 0.1182, 0.3189], ["O", 0.1344, 0.8696, 0.3656], ["Ba", 0.1441, 0.7503, 0.1873], ["O", 0.0338, 0.9328, 0.033], ["Lu", 0.7025, 0.204, 0.7774], ["O", 0.726, 0.9724, 0.0629], ["Ba", 0.6105, 0.3632, 0.3464], ["Lu", 0.6951, 0.7196, 0.4573], ["O", 0.3083, 0.424, 0.0316], ["O", 0.426, 0.9071, 0.3492], ["Ba", 0.9274, 0.47, 0.3971], ["Lu", 0.787, 0.6368, 0.2243], ["O", 0.0545, 0.8332, 0.7259], ["O", 0.8226, 0.302, 0.3759], ["O", 0.9786, 0.5122, 0.6017], ["Ba", 0.4383, 0.2653, 0.0775], ["O", 0.7259, 0.5614, 0.3835], ["O", 0.4949, 0.0553, 0.102], ["Lu", 0.3451, 0.5462, 0.1633], ["O", 0.8317, 0.7886, 0.5318], ["O", 0.0721, 0.2375, 0.8246], ["O", 0.4973, 0.4527, 0.1861], ["O", 0.1745, 0.5277, 0.2079], ["O", 0.2702, 0.9341, 0.1152], ["O", 0.3536, 0.6831, 0.0552], ["O", 0.9628, 0.1647, 0.0633], ["Lu", 0.3804, 0.0267, 0.233], ["O", 0.3432, 0.6813, 0.3137], ["Ba", 0.7955, 0.1562, 0.505], ["Lu", 0.0319, 0.8046, 0.9057], ["Lu", 0.8764, 0.0239, 0.988], ["Ba", 0.5383, 0.7229, 0.751], ["O", 0.5479, 0.7519, 0.5413], ["Ba", 0.4723, 0.3454, 0.6972], ["O", 0.5253, 0.8332, 0.9496], ["O", 0.7083, 0.7848, 0.2997], ["O", 0.058, 0.4081, 0.9833], ["Lu", 0.3374, 0.8437, 0.9732], ["O", 0.842, 0.1429, 0.8605], ["Ba", 0.8658, 0.9377, 0.6838], ["Lu", 0.8867, 0.2158, 0.232], ["O", 0.9545, 0.6551, 0.2583], ["O", 0.7211, 0.6849, 0.0684], ["O", 0.423, 0.1469, 0.6021], ["Lu", 0.2295, 0.8377, 0.7044], ["Ba", 0.4044, 0.5777, 0.501], ["O", 0.2465, 0.9527, 0.5594], ["O", 0.232, 0.1889, 0.0679], ["O", 0.0349, 0.1009, 0.276], ["O", 0.2785, 0.3403, 0.7902], ["O", 0.21, 0.7653, 0.8779], ["Lu", 0.12, 0.0621, 0.1226], ["O", 0.9687, 0.0332, 0.5158], ["Ba", 0.0299, 0.7089, 0.5448], ["Lu", 0.366, 0.2047, 0.4506], ["O", 0.834, 0.4993, 0.113], ["Ba", 0.5136, 0.7736, 0.2004], ["Ba", 0.2449, 0.1132, 0.711], ["Lu", 0.836, 0.5875, 0.9532], ["Ba", 0.1089, 0.3551, 0.6522], ["O", 0.4175, 0.3682, 0.4637], ["O", 0.5065, 0.1454, 0.3268], ["Lu", 0.7032, 0.8165, 0.9634], ["O", 0.711, 0.2393, 0.1507], ["O", 0.7085, 0.3134, 0.6449], ["O", 0.8609, 0.8736, 0.8904], ["Lu", 0.1243, 0.0521, 0.4355], ["O", 0.7821, 0.0718, 0.3082], ["Ba", 0.9011, 0.9051, 0.334], ["O", 0.5721, 0.2541, 0.8846], ["Lu", 0.9386, 0.2846, 0.9247], ["O", 0.7303, 0.6725, 0.8357], ["O", 0.4406, 0.553, 0.7221], ["O", 0.2555, 0.7177, 0.5773], ["O", 0.9941, 0.6524, 0.9886], ["Lu", 0.6498, 0.0833, 0.1925], ["Ba", 0.518, 0.0377, 0.8832], ["Lu", 0.2901, 0.8228, 0.4291], ["Ba", 0.1864, 0.3124, 0.2647], ["O", 0.3446, 0.9356, 0.8079], ["Ba", 0.2847, 0.5596, 0.8675], ["O", 0.9976, 0.3597, 0.2272], ["O", 0.1897, 0.2099, 0.513], ["O", 0.8234, 0.4206, 0.8748], ["Lu", 0.0186, 0.5055, 0.1249], ["Ba", 0.6615, 0.4045, 0.0317], ["O", 0.6617, 0.0512, 0.7032], ["Lu", 0.1948, 0.3094, 0.9429]]}, "structure_after_r2scan": {"lattice_angstrom": [[12.019, 0.094, 0.485], [0.094, 12.212, -0.518], [0.485, -0.518, 11.926]], "sites_fractional": [["Ba", 0.5105, 0.9687, 0.5627], ["Ba", 0.782, 0.4886, 0.682], ["O", 0.2868, 0.1456, 0.3094], ["O", 0.1513, 0.8995, 0.3573], ["Ba", 0.1405, 0.7596, 0.1756], ["O", 0.0189, 0.9302, 0.0383], ["Lu", 0.7036, 0.2162, 0.7857], ["O", 0.7081, 0.9651, 0.0598], ["Ba", 0.6082, 0.3743, 0.3471], ["Lu", 0.6992, 0.7276, 0.4689], ["O", 0.2901, 0.4212, 0.0337], ["O", 0.4245, 0.9156, 0.3376], ["Ba", 0.918, 0.474, 0.4035], ["Lu", 0.7904, 0.6387, 0.2266], ["O", 0.0747, 0.8475, 0.7242], ["O", 0.8138, 0.3078, 0.3854], ["O", 0.9804, 0.5082, 0.6026], ["Ba", 0.4255, 0.265, 0.0705], ["O", 0.7263, 0.5686, 0.3857], ["O", 0.4923, 0.0722, 0.1159], ["Lu", 0.3392, 0.5534, 0.1625], ["O", 0.8374, 0.8024, 0.5331], ["O", 0.0678, 0.2201, 0.8194], ["O", 0.4848, 0.4528, 0.1857], ["O", 0.169, 0.5382, 0.2186], ["O", 0.2621, 0.9393, 0.0988], ["O", 0.3371, 0.6808, 0.0504], ["O", 0.9632, 0.162, 0.0587], ["Lu", 0.3654, 0.0147, 0.2201], ["O", 0.3536, 0.685, 0.3057], ["Ba", 0.743, 0.1547, 0.4921], ["Lu", 0.0302, 0.8077, 0.8976], ["Lu", 0.863, 0.0203, 0.998], ["Ba", 0.5404, 0.7073, 0.7597], ["O", 0.5428, 0.7454, 0.5542], ["Ba", 0.4631, 0.3526, 0.7025], ["O", 0.5358, 0.8164, 0.9659], ["O", 0.708, 0.789, 0.3138], ["O", 0.0424, 0.4126, 0.9715], ["Lu", 0.3474, 0.8318, 0.9666], ["O", 0.8269, 0.1342, 0.8749], ["Ba", 0.8829, 0.9687, 0.684], ["Lu", 0.8882, 0.2194, 0.2333], ["O", 0.9557, 0.6582, 0.2478], ["O", 0.738, 0.6833, 0.0723], ["O", 0.4229, 0.1572, 0.6116], ["Lu", 0.253, 0.8207, 0.7016], ["Ba", 0.4001, 0.5813, 0.4975], ["O", 0.2977, 0.933, 0.5773], ["O", 0.2279, 0.1844, 0.0413], ["O", 0.053, 0.1296, 0.2661], ["O", 0.2642, 0.3433, 0.784], ["O", 0.2108, 0.7726, 0.8787], ["Lu", 0.1144, 0.0677, 0.1005], ["O", 0.9551, 0.0515, 0.4964], ["Ba", 0.0268, 0.7045, 0.5605], ["Lu", 0.3836, 0.2021, 0.4543], ["O", 0.8379, 0.4947, 0.112], ["Ba", 0.5277, 0.7686, 0.1997], ["Ba", 0.2446, 0.1054, 0.711], ["Lu", 0.8538, 0.5665, 0.9502], ["Ba", 0.1031, 0.3477, 0.6558], ["O", 0.4148, 0.3675, 0.4747], ["O", 0.5505, 0.1554, 0.3627], ["Lu", 0.7151, 0.7975, 0.9607], ["O", 0.7123, 0.2428, 0.1604], ["O", 0.6898, 0.312, 0.6505], ["O", 0.8608, 0.8754, 0.8816], ["Lu", 0.1144, 0.0744, 0.4158], ["O", 0.8021, 0.0696, 0.2746], ["Ba", 0.8996, 0.9065, 0.3358], ["O", 0.5627, 0.2512, 0.8951], ["Lu", 0.9327, 0.2703, 0.927], ["O", 0.7463, 0.6464, 0.8412], ["O", 0.406, 0.5701, 0.721], ["O", 0.24, 0.7134, 0.554], ["O", 0.0021, 0.6523, 0.9628], ["Lu", 0.6457, 0.0927, 0.205], ["Ba", 0.5536, 0.0204, 0.9008], ["Lu", 0.2915, 0.8282, 0.4214], ["Ba", 0.1909, 0.3202, 0.259], ["O", 0.3935, 0.8938, 0.7993], ["Ba", 0.2449, 0.5618, 0.8774], ["O", 0.9992, 0.3645, 0.2253], ["O", 0.1936, 0.1917, 0.5257], ["O", 0.817, 0.3927, 0.8665], ["Lu", 0.0212, 0.5021, 0.1335], ["Ba", 0.6615, 0.398, 0.0459], ["O", 0.6732, 0.0621, 0.6998], ["Lu", 0.1861, 0.3101, 0.938]]}, "run_times": ["r²SCAN and HSE06 on the channel's crystal in our DFT code (4 atoms): 11 s on 16 vCPUs (Intel Xeon).", "melt, quench and vibrations of the glass with PET-MAD, 6 runs (90 atoms): 1,459 to 2,701 s each on 4 vCPUs (AMD EPYC).", "r²SCAN relaxation of the glass in our DFT code, 6 runs (90 atoms): 147 to 677 s each on 16 vCPUs (AMD EPYC, Intel Xeon).", "levels of the glass in our DFT code, once with HSE06 and twice with dielectric-dependent PBE0, 6 runs (90 atoms): 462 to 1,016 s each on 16 vCPUs (AMD EPYC, Intel Xeon).", "melt and quench of the insulator on the channel with PET-MAD, 10 runs (276 atoms): 1,076 to 1,989 s each on 16 vCPUs (AMD EPYC).", "r²SCAN relaxation of the stack in our DFT code, 10 runs (366 atoms): 608 to 1,109 s each on 16 vCPUs (AMD EPYC, Intel Xeon)."]}